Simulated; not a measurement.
{"formula": "Ac2(CN2)Se2", "space_group": "C2/m", "property": "relaxed structure and formation energy", "method": {"name": "r²SCAN", "program": "dft", "known_error": "On compounds other than oxides and halides in our tests, it missed measured formation enthalpies by 0.06 eV per atom and volumes by 1.6% on average."}, "notes": ["A learned potential took the relaxation's first steps, and DFT finished it. No distortion of lower symmetry was looked for, except any that an order of spins or orbitals brings, so the crystal may be unstable against one.", "The values with spin–orbit coupling rest on a further run, with no atom moved. All the others leave it out.", "The hull is built from a list of measured and predicted phases of these elements, in the same method. Most of those were relaxed by a learned potential and then loosely by DFT, which in a few left the potential's cell as it was.", "Our list of phases has no other structure of this formula, so none was compared.", "Actinium has no stable isotope, so this crystal is radioactive.", "The gap in r²SCAN is typically 20 to 30% too narrow, by our tests."], "structure": {"cell": {"a": 9.997, "b": 4.615, "c": 7.244, "beta": 97.08}, "sites": [["Ac", "4i", 0.3223, 0, 0.2384], ["C", "2a", 0, 0, 0], ["N", "4i", 0.1125, 0, 0.9475], ["Se", "4i", 0.3679, 0, 0.6707]], "relaxed_in": "r²SCAN", "before_relaxation": {"source": "a calculated one from the Alexandria database", "space_group": "C2/m", "cell": {"a": 9.988, "b": 4.602, "c": 7.335, "beta": 97.16}, "sites": [["Ac", "4i", 0.3212, 0, 0.2397], ["C", "2a", 0, 0, 0], ["N", "4i", 0.1137, 0, 0.9486], ["Se", "4i", 0.3681, 0, 0.6669]]}}, "values": {"formation_energy_eV_per_atom": -1.633, "energy_above_hull_meV_per_atom": 0, "cohesive_energy_eV_per_atom": 5.82, "band_gap_eV": 3.17, "gap_is_direct": false, "least_direct_gap_eV": 3.37, "density_g_per_cm3": 6.53, "volume_Å3_per_atom": 23.69, "magnetic_order": "none", "formation_energy_with_spin_orbit_eV_per_atom": -1.629, "band_gap_with_spin_orbit_eV": 3.16, "least_direct_gap_with_spin_orbit_eV": 3.33, "dimensions_of_bonding": 3, "is_polar": false, "nearest_neighbours_Å": {"C–N": 1.23, "Ac–N": 2.78, "Ac–Se": 3.09}, "neighbours": {"Ac": "3 N (1 at 2.78 and 2 at 2.79 Å) and 4 Se (1 at 3.09 and 3 at 3.11 Å) [1 more Se at 4.19 Å]", "C": "2 N at 1.23 Å (180° apart)", "N": "1 C at 1.23 Å and 3 Ac (1 at 2.78 and 2 at 2.79 Å)", "Se": "4 Ac (1 at 3.09 and 3 at 3.11 Å)"}, "shortest_distances_of_other_pairs_Å": {"Ac–C": 3.46}, "lowest_mixture_of_other_formulas": [{"formula": "Ac2(CN2)3", "space_group": "C2/m", "share_of_atoms": 0.524, "formation_energy_eV_per_atom": -0.928, "structure_is_by_analogy": true}, {"formula": "Ac2Se3", "space_group": "Pnma", "share_of_atoms": 0.476, "formation_energy_eV_per_atom": -2.378, "structure_is_by_analogy": true}], "energy_above_that_mixture_meV_per_atom": -15}, "notes_on_the_results": {"notes": ["Through its 3 N and 4 Se, Ac shares edges with 7 Ac, and corners with 4 Ac. That count leaves out C.", "The formation energy is relative to fcc Ac, graphite, N₂ molecules and trigonal Se.", "No moments survive from a start with parallel spins.", "The band gap is indirect, from a point near k = (0, 0.3, 0.5) to a point near k = (0.79, 0.25, 0.19). The least direct gap lies at a point near k = (1, 0.16, 0). Here k is in the reciprocal axes of the conventional cell."]}, "run_times": {"relaxation_and_ground_state": ["The learned potential PET-MAD, first guess at the structure, which DFT may not use (7 atoms): 13 s on 4 vCPUs (AMD EPYC).", "r²SCAN single point, 3 runs (7 atoms): from 8 s (36 k-points) to 28 s (64 k-points, spin-polarised) on 4 vCPUs (Intel Xeon), summing to 63 s.", "r²SCAN relaxation (7 atoms, 64 k-points, 8 steps): 67 s on 4 vCPUs (Intel Xeon).", "r²SCAN single point with band energies, 3 runs (7 atoms, 64 k-points): from 12 s (bands at 15 k-points) to 30 s (bands at 127 k-points) on 4 vCPUs (Intel Xeon), summing to 55 s.", "r²SCAN+SOC single point with band energies (7 atoms, 36 k-points, bands at 14 k-points): 63 s on 4 vCPUs (Intel Xeon).", "Together these used 17 vCPU-minutes."]}}